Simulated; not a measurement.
{"formula": "Tl3(CO3)F", "space_group": "P6_3/m", "property": "elastic stiffness", "method": {"name": "r²SCAN, from the stresses under small strains with the atoms relaxed, at 0 K", "program": "dft", "known_error": "In our tests of r²SCAN on semiconductors and insulators without moments, the bulk modulus was typically 6% from the measured one (167 crystals), and the shear modulus 4%, mostly too high (57)."}, "notes": ["The values leave out spin–orbit coupling.", "The remaining notes are on the crystal's structure and ground state.", "The gap in r²SCAN is typically 20 to 30% too narrow, by our tests.", "With spin–orbit coupling a gap in r²SCAN is usually too narrow, so it needn't be nearer the real one than the gap without."], "caution": "Some of these results are doubtful; see the notes after them.", "structure": {"cell": {"a": 7.516, "c": 6.011}, "sites": [["Tl", "6h", 0.3367, 0.0848, 0.25], ["C", "2c", "1/3", "2/3", 0.25], ["O", "6h", 0.1732, 0.6879, 0.25], ["F", "2b", 0, 0, 0]], "relaxed_in": "r²SCAN", "starting_structure": "a calculated one from the Materials Project"}, "values": {"bulk_modulus_GPa": null, "shear_modulus_GPa": null, "young_modulus_GPa": null, "poisson_ratio": null, "elastically_stable": null, "elastic_constants_GPa": null, "density_g_per_cm3": 7.82}, "ground_state": {"method": "r²SCAN", "program": "dft", "energy_above_hull_meV_per_atom": 6, "magnetic_order": "none"}, "notes_on_the_results": {"notes": ["A strain of about 1% moves atoms by up to 0.33 Å, too far for the stresses to be taken as linear in it, so there are no reliable elastic constants. The crystal is very soft along that motion, or unstable. Atoms of the site O move furthest, one of them roughly along c, under the strain ε₃ = +1%, ε₄ = −0.7%, ε₅ = +1.3% (x along a and y in the plane of a and b).", "A linear fit to the stresses all the same gives, in GPa, C₁₁ = 52.8, C₁₂ = 20.7, C₁₃ = 14.3, C₃₃ = 27.4, C₄₄ = 3.3 (atoms relaxed under strains of about 1%, x along a and y in the plane of a and b). Hill's mean of those gives a bulk modulus of 24.2 GPa and a shear modulus of 8.1 GPa. These numbers may be far off, and don't count as results.", "The remaining notes are on the crystal's structure and ground state.", "The crystal's relaxation began in space group P2_1/m with 16 atoms in the primitive cell, and ended within 0.03 Å of the higher symmetry of space group P6_3/m."]}, "run_times": {"this_property": ["r²SCAN relaxation in a fixed cell for the elastic constants, 8 runs (16 atoms, 64 k-points): from 17 s (6 steps) to 64 s (10 steps) on 16 vCPUs (AMD EPYC), summing to 4.1 min."]}}